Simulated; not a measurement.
{"formula": "Ca2Ge", "space_group": "Pnma", "property": "point defect", "of": {"defect": "Ga on Ge's site"}, "method": {"name": "DD-RSH-CAM supercell at one k-point, with the atoms held where r²SCAN left them after a search in PBEsol, and corrected for its size", "program": "VASP 6.6.1, with our DFT code for the band gap and the permittivities, our DFT code for the step to the valence-band top, and pydefect 0.10.1 for the correction", "known_error": "Four deep acceptors' levels were 0.4 to 1.2 eV deeper than measured. Any check of this hybrid's levels against measurement, here or in the notes, used r²SCAN's step from the supercell's highest filled level to the valence-band top. None was repeated with the hybrid's own step, which is used here. That step is calculated in our DFT code, and is taken to be the same in VASP."}, "notes": ["Charges from +1 to −1 were calculated, in a supercell of 48 atoms whose images lie 11.8 Å apart. There, at one mean-value k-point, away from Γ, VASP relaxed nine defect structures with PBEsol, and then, with r²SCAN, the best at each charge that the defect held. A relaxation stops, often at its first step in the second functional, once it is predicted to gain under 4 meV more in the first or 8 meV in the second, and that gain is counted. One that runs out of steps may have up to 50 meV left. The size correction (after Kumagai and Oba) uses a static permittivity of 23 to 27 by axis.", "Only the nearest neighbours are listed, so longer bonds may be left out."], "caution": "Some of these results are doubtful; see the notes after them.", "structure": {"cell": {"a": 7.654, "b": 4.832, "c": 9.015}, "sites": [["Ca", "4c", 0.0188, 0.25, 0.1768], ["Ca", "4c", 0.1531, 0.25, 0.5757], ["Ge", "4c", 0.2536, 0.25, 0.8966]], "relaxed_in": "r²SCAN", "starting_structure": "a calculated one from the Materials Project"}, "values": {"host_band_gap_eV": 0.69, "stable_charges": [0, -1], "transition_levels": [{"charges": "0/-1", "above_valence_band_eV": null, "below_conduction_band_eV": null}]}, "ground_state": {"method": "r²SCAN", "program": "our DFT code", "energy_above_hull_meV_per_atom": 0, "magnetic_order": "none"}, "notes_on_the_results": {"notes": ["VASP then ran DD-RSH-CAM on three of the defect's structures and on the perfect cell, with the atoms held. Those are the states that were stable in r²SCAN or might become so, and the hybrid hasn't tested any other charge. The valence-band top is the perfect cell's highest level, moved by DD-RSH-CAM's own step from its k-point to the true top, and the gap of 0.7 eV is DD-RSH-CAM's by our DFT code. The step from the perfect cell's highest filled level to the valence-band top is 0.17 eV, by two DD-RSH-CAM runs in our DFT code on r²SCAN's structures: the perfect supercell at its one k-point, and the crystal's own cell on a k-mesh. Having only one k-point shifts that level, usually downwards through the exact exchange, and counting the step from it cancels that error. DD-RSH-CAM's share of exact exchange falls from 100% at short range to 8% at long range, which is the inverse of the crystal's electronic permittivity, and is half way between at 0.4 Å.", "A carrier is widely spread in the hybrid. In so small a cell its exchange with itself and the size correction then make its level too deep, so that isn't settled. In our tests such acceptors came out 0.15 to 0.35 eV deeper than measured.", "As the Fermi level rises through the gap, the defect's charge goes from 0 to −1. (0/−1) isn't settled, and came out 0.30 eV above the valence-band top and 0.38 eV below the conduction-band bottom. No positive state was found to be stable in the gap (though the crossing (+1/0) lies only 0.07 eV inside the valence band).", "Counting from the valence-band top, the study from r²SCAN's energies, in HSE06's gap of 0.7 eV, has (0/−1) at 0.24 eV. That puts (0/−1) 0.50 eV below HSE06's conduction-band bottom.", "At a charge of −1, it has 9 Ca at 2.98 to 3.56 Å, where Ge had 9 Ca at 2.99 to 3.58 Å. At a charge of 0, with one unpaired electron, it has 9 Ca at 2.99 to 3.58 Å, where Ge had 9 Ca at 2.99 to 3.58 Å.", "At a charge of 0 a carrier has a wide orbital, which in so small a cell gains up to 0.13 eV too much by exchange with itself, so it may be bound that much less.", "Another form of this crystal is 1 meV per atom lower, so this one may be unstable to a distortion that this supercell can't hold.", "The remaining notes are on the crystal's structure and ground state.", "At its size, the gap in r²SCAN is typically 20 to 40% too narrow, by our tests, and can be under half the real one."]}, "run_times": {"this_property": ["Our DFT code, r²SCAN DFPT permittivity and Born charges with their ground state (12 atoms, 120 k-points, further k-points of its own for the field's response): 92 s on 16 vCPUs (Intel Xeon).", "Our DFT code, RPA@r²SCAN dielectric matrix at one q-point with its ground state (12 atoms, 2 k-points, 1,391 empty bands, 150 eV screening cutoff): 53 s on 16 vCPUs (Intel Xeon).", "Our DFT code, DD-RSH-CAM single point (12 atoms, 54 k-points): 85 s on 16 vCPUs (Intel Xeon).", "Our DFT code, DD-RSH-CAM's screened stand-in single point with band energies (12 atoms, 54 k-points, bands at 3 k-points): 3.0 min on 16 vCPUs (AMD EPYC).", "Our DFT code, r²SCAN single point (12 atoms, 45 k-points): 9 s on 4 vCPUs (AMD EPYC).", "Our DFT code, HSE06 single point with band energies (12 atoms, 54 k-points, bands at 3 k-points): 2.9 min on 16 vCPUs (AMD EPYC).", "Our DFT code, r²SCAN single point with band energies (12 atoms, 72 k-points, bands at 4 k-points): 10 s on 4 vCPUs (AMD EPYC).", "Our DFT code, r²SCAN DFPT Γ-point phonons, permittivity and Born charges with their ground state (12 atoms, 120 k-points, further k-points of its own for the field's response): 1.8 min on 16 vCPUs (AMD EPYC).", "pydefect, finite-size charge corrections, 12 runs: 2 to 3 s each on 4 vCPUs (AMD EPYC), summing to 25 s.", "Our DFT code, DD-RSH-CAM single point of the perfect supercell for the step to the valence-band top (48 atoms, 1 k-point): 21 s on 16 vCPUs (Intel Xeon).", "Our DFT code, DD-RSH-CAM single point with band edges for the step to the valence-band top (12 atoms, 60 k-points): 16 s on 16 vCPUs (Intel Xeon).", "Its runs, timed or not, include those on the perfect crystal, and the semilocal search for the defect's structures."]}}